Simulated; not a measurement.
{"formula": "La2NiPd3As4", "space_group": "P-4m2", "property": "Bader charges", "method": {"name": "r²SCAN, with Bader's analysis of the density", "program": "our DFT code", "known_error": "In our tests on over 100 crystals, our DFT code's and VASP's mean charges of an element differed by 0.01 e in the median, and by about 0.3 e at most, in perchlorates, where our DFT code's match a calculation with all the electrons."}, "notes": ["Sites are numbered by element in the order of the structure's list, and are given only where an element's atoms differ by 0.05 e or more.", "A Bader charge is not an oxidation state: in a salt it's usually smaller, and in an alloy it also counts how the atoms share the space.", "Our own script averages the atoms' charges, and gives any maximum of the density on a bond between two like atoms of a non-metal or metalloid to those atoms.", "Electrons between the atoms, as in an electride, count as an atom's unless the density has a maximum there."], "structure": {"cell": {"a": 4.418, "c": 9.817}, "sites": [["La", "2g", 0, 0.5, 0.2456], ["Ni", "1a", 0, 0, 0], ["Pd", "1b", 0.5, 0.5, 0], ["Pd", "2g", 0, 0.5, 0.622], ["As", "1c", 0.5, 0.5, 0.5], ["As", "1d", 0, 0, 0.5], ["As", "2g", 0, 0.5, 0.8766]], "relaxed_in": "r²SCAN", "starting_structure": "a calculated one from the Alexandria database"}, "values": {"mean_charges_e": {"La": 1.63, "Ni": -0.07, "Pd": -0.47, "As": -0.44}, "charges_of_unlike_sites_e": {"As1": -0.29, "As2": -0.29, "As3": -0.59}, "mean_basin_volumes_Å3": {"La": 21.6, "Ni": 14.5, "Pd": 18.6, "As": 19.6}}, "ground_state": {"method": "r²SCAN", "program": "our DFT code", "energy_above_hull_meV_per_atom": 56, "magnetic_order": "none"}, "run_times": {"this_property": ["Our DFT code, r²SCAN single point with Bader charges (10 atoms, 486 k-points): 68 s on 4 vCPUs (AMD EPYC)."]}}